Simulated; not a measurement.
{"formula": "RbLiZrS3", "space_group": "P2_1/m", "property": "band gap", "method": {"name": "HSE06, without phonons or spin–orbit coupling, but for the values that name the coupling", "program": "dft", "known_error": "In our tests on 150 semiconductors to which it gave 1 to 4 eV, HSE06 missed the measured gap by 0.3 eV on average, and was up to about 1 eV too narrow in ionic ones."}, "notes": ["HSE06's band edges were sought on its k-mesh, at points where the ground state's bands lie at or near their edges, and where its own levels pointed to a narrower gap. So a place that symmetry doesn't fix is usually taken from those bands, and is only rough.", "Coordinates of k are in the reciprocal axes of the conventional cell."], "structure": {"cell": {"a": 8.78, "b": 3.849, "c": 9.28, "beta": 110.45}, "sites": [["Rb", "2e", 0.2185, 0.25, 0.2573], ["Li", "2e", 0.076, 0.25, 0.6009], ["Zr", "2e", 0.6778, 0.25, 0.1565], ["S", "2e", 0.1376, 0.25, 0.8705], ["S", "2e", 0.5289, 0.25, 0.8523], ["S", "2e", 0.7889, 0.25, 0.441]], "relaxed_in": "r²SCAN", "starting_structure": "a calculated one from the Alexandria database"}, "values": {"band_gap_eV": 2.43, "gap_type": "indirect, but nearly direct", "valence_top_at": "near k = (0.5, 0.1, −0.5)", "conduction_bottom_at": "zone-boundary point k = (0, 0, 0.5)", "least_direct_gap_eV": 2.45, "least_direct_gap_at": "Γ", "band_gap_with_spin_orbit_eV": 2.42}, "ground_state": {"method": "r²SCAN", "program": "dft", "energy_above_hull_meV_per_atom": 2, "band_gap_eV": 1.88, "magnetic_order": "none"}, "notes_on_the_results": {"notes": ["The gap with spin–orbit coupling is HSE06's, less the 0.01 eV that the coupling takes from the gap in r²SCAN on this structure."]}, "run_times": {"this_property": ["HSE06 single point with band energies (12 atoms, 48 k-points, bands at 3 k-points): 21 s on 16 vCPUs (Intel Xeon).", "r²SCAN+SOC single point with band energies (12 atoms, 36 k-points, with a search for the band edges over many further k-points): 16 s on 16 vCPUs (Intel Xeon).", "Together these used 9.9 vCPU-minutes.", "Of these, the runs added for a study of the band edges with spin–orbit coupling (methods run: r²SCAN+SOC) used 4.3 vCPU-minutes.", "A calculation may also rest on runs that weren't added for it."]}}